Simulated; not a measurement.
{"formula": "Li3PaPu2Se6", "space_group": "C2/m", "property": "orbital make-up of the electronic states", "method": {"name": "r²SCAN, with Löwdin's projections of the states", "program": "our DFT code", "known_error": "In our tests on 61 crystals, our DFT code and VASP agreed within 0.05 eV on a centre and 1 point on a share nine times in ten, but another choice of orbitals often changes a share by 10 to 60% of itself, and typically moves a centre by 0.1 eV, or by 0.3 for an early metal's d and 0.7 for a metal's p."}, "notes": ["Our DFT code projects the states on free atoms' orbitals, made orthogonal by Löwdin's method, and our own script averages over energy, so counts and shares are approximate.", "A shell's centre is the mean energy of the middle 80% of its filled states, over all its element's atoms, and its marks are the means around their 10% and 90% points. Its count includes its share of the bonds, so a formally empty shell has one too.", "Energies are from the Fermi level, and states are counted down to −12 eV, or −17 for Pa 6d, Pu 6d and Se 4p. A shell may have gaps between its marks, so its centre is a mean and needn't be a level. Weight in a distant band can pull a mark far out, and the centre too.", "In reality the 5f states of Pa and Pu are much changed by spin–orbit coupling and by correlation, which are left out, so their figures are only a rough guide.", "Densities of states are of both spins, and are converged to about 5%, except beside narrow peaks and in dips. Those at the Fermi level are averaged over about 0.1 eV, so beside a steep edge they take in its tail.", "The rest of the states lies in shells that aren't named, such as most elements' outer s, or in no orbital, as between the atoms. Most metals' empty p shells aren't projected on, so their neighbours' counts and shares take in part of that weight.", "The d shells of Pa and Pu are wide enough to take in part of the neighbours' states, so their weight in the filled states and at the Fermi level can be too high.", "These states are calculated without spin–orbit coupling, which would split Se 4p.", "The remaining notes are on the crystal's structure and ground state.", "Few compounds of Pa have been made, so a missing competing phase is likelier than usual.", "A partly filled 5f shell has several states in r²SCAN, and a calculation can end in one that is up to 0.1 eV per atom above the lowest, with another gap and another ranking of the magnetic orders.", "The ground state's moments on protactinium and plutonium are the spins alone, without the orbital moments that spin–orbit coupling brings. The real moments on protactinium and plutonium, and their order, may be quite different, or they may vanish.", "r²SCAN puts the filled 5f levels of protactinium and plutonium too high and the empty ones too low, which can close a gap, and then makes its magnetic order unreliable.", "r²SCAN can give a metal moments that are too large, or that the real one lacks, and can choose the wrong order."], "caution": "The crystal's structure or ground state is in some doubt; see the notes after the results.", "values": {"filled_shells": {"Pa 6d": {"electrons_per_atom": 2.4, "centre_eV": null, "lower_mark_eV": null, "upper_mark_eV": -2.6}, "Pa 5f": {"electrons_per_atom": 1.8, "centre_eV": -1.37, "lower_mark_eV": -3.6, "upper_mark_eV": -0.3}, "Pu 6d": {"electrons_per_atom": 1.9, "centre_eV": null, "lower_mark_eV": null, "upper_mark_eV": -2.6}, "Pu 5f": {"electrons_per_atom": 5.5, "centre_eV": -0.91, "lower_mark_eV": -2.0, "upper_mark_eV": -0.3}, "Se 4p": {"electrons_per_atom": 4.6, "centre_eV": -3.68, "lower_mark_eV": -4.9, "upper_mark_eV": -2.7}}, "states_at_the_fermi_level_per_eV_per_atom": 0.7, "mean_states_per_eV_per_atom_in_ranges_from_the_fermi_level": {"−1.5 to 0 eV": 0.67, "−0.3 to 0 eV": 0.28, "0 to 0.3 eV": 0.39, "0 to 1.5 eV": 0.98}, "shares_at_the_fermi_level_percent": {"Pu 5f": 80, "Pa 5f": 9, "Pu 6d": 4, "Pa 6d": 4, "Se 4p": 2, "the rest": 1}, "states_at_the_fermi_level_per_eV_per_atom_of_its_element": {"Pa 6d": 0.32, "Pa 5f": 0.72, "Pu 6d": 0.18, "Pu 5f": 3.34, "Se 4p": 0.029}}, "structure": {"cell": {"a": 7.21, "b": 12.587, "c": 6.927, "beta": 110.35}, "sites": [["Li", "2a", 0, 0, 0], ["Li", "4g", 0, 0.3372, 0], ["Pa", "2d", 0, 0.5, 0.5], ["Pu", "4h", 0, 0.1672, 0.5], ["Se", "4i", 0.2574, 0, 0.7534], ["Se", "8j", 0.247, 0.3379, 0.7577]], "relaxed_in": "r²SCAN", "starting_structure": "a calculated one from the Alexandria database"}, "ground_state": {"method": "r²SCAN", "program": "our DFT code", "energy_above_hull_meV_per_atom": 14, "magnetic_order": "ferromagnetic", "kind_of_order_is_decided_in_this_method": false}, "notes_on_the_results": {"notes": ["Part of Pa 6d lies far down, among the s bands, which pull its lower mark down to −13.7 eV, and can pull its centre too, which comes out at −5.12 eV, so neither is given as a value.", "Part of Pu 6d lies far down, among the s bands, which pull its lower mark down to −13.7 eV, and can pull its centre too, which comes out at −5.39 eV, so neither is given as a value.", "Within 1.5 eV of the Fermi level the density of states, per eV and atom and averaged over about 0.1 eV, is highest (1.96) at +1.25 eV. Within 1.5 eV of the Fermi level it is lowest (0.11) at −0.20 eV.", "The remaining notes are on the crystal's structure and ground state.", "The magnetic order is undecided, since the lowest states are too close to rank with confidence."]}, "run_times": {"this_property": ["Our DFT code, r²SCAN single point with density of states (12 atoms, 6×6×6 k-mesh, 1,210-point k-mesh for the density of states, spin-polarised): 9.0 min on 16 vCPUs (Intel Xeon)."]}}